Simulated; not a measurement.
{"formula": "Fe38O39", "space_group": "P-1", "property": "relaxed structure and formation energy", "method": {"name": "r²SCAN+U (U = 2.5 eV on Fe)", "program": "dft", "known_error": "On oxides and halides with a U in our tests, it missed measured formation enthalpies by 0.03 eV per atom and volumes by 1% on average. Its competing phases and elements may have used any of our builds. Put on one zero, their energies agreed within 0.13 meV per atom in nine of ten, but about one magnetic run in fifty ended in another state."}, "notes": ["DFT took every step of the relaxation. No distortion of lower symmetry was looked for, except any that an order of spins or orbitals brings, so the crystal may be unstable against one.", "The hull is built from a list of measured and predicted phases of these elements, in the same method. Most of those were relaxed by a learned potential and then loosely by DFT, which in a few left the potential's cell as it was.", "The energies of the metals with a U, and of O₂, F₂ and Cl₂, each have a shift that is fitted to measured formation enthalpies.", "A label such as Fe1 counts that element's sites, in the structure's order.", "The formation energy is relative to Fe's fitted energy and O₂'s fitted energy.", "Our list of phases has no other structure of this formula, so none was compared.", "The relaxed crystal is itself among the listed phases, one from the Materials Project.", "In our tests on oxides, the gap in r²SCAN with a U missed measured ones by 0.5 eV on average, and was about as often too wide as too narrow.", "r²SCAN+U can choose the wrong magnetic order, or give one to a crystal that really has none."], "caution": "Some of these results are doubtful; see the notes after them.", "structure": {"cell": {"a": 10.136, "b": 10.106, "c": 10.166, "alpha": 100.71, "beta": 113.71, "gamma": 114.04}, "sites": [["Fe", "2i", 0.0034, 0.1624, 0.1598], ["Fe", "2i", 0.0782, 0.0637, 0.6777], ["Fe", "2i", 0.0785, 0.3976, 0.0135], ["Fe", "2i", 0.0779, 0.7268, 0.3536], ["Fe", "2i", 0.1559, 0.3049, 0.5239], ["Fe", "2i", 0.151, 0.6267, 0.8476], ["Fe", "2i", 0.1542, 0.9583, 0.1931], ["Fe", "2i", 0.2237, 0.5324, 0.3787], ["Fe", "2i", 0.2217, 0.845, 0.698], ["Fe", "2i", 0.2347, 0.1935, 0.0364], ["Fe", "2i", 0.303, 0.0883, 0.5514], ["Fe", "2i", 0.3065, 0.7537, 0.2188], ["Fe", "2i", 0.31, 0.4215, 0.8893], ["Fe", "2i", 0.3751, 0.6483, 0.7303], ["Fe", "2i", 0.3901, 0.3216, 0.396], ["Fe", "2i", 0.3881, 0.9859, 0.0672], ["Fe", "2i", 0.4567, 0.211, 0.9074], ["Fe", "2i", 0.4618, 0.5545, 0.244], ["Fe", "2i", 0.4697, 0.8893, 0.5784], ["O", "1a", 0, 0, 0], ["O", "2i", 0.004, 0.6781, 0.6928], ["O", "2i", 0.0582, 0.5559, 0.17], ["O", "2i", 0.0761, 0.215, 0.8463], ["O", "2i", 0.0627, 0.8905, 0.5165], ["O", "2i", 0.1495, 0.4592, 0.7049], ["O", "2i", 0.1601, 0.7836, 0.0277], ["O", "2i", 0.1726, 0.1387, 0.3674], ["O", "2i", 0.2366, 0.3761, 0.204], ["O", "2i", 0.2372, 0.0225, 0.8659], ["O", "2i", 0.2483, 0.6997, 0.5521], ["O", "2i", 0.2913, 0.9114, 0.3821], ["O", "2i", 0.3107, 0.5943, 0.0399], ["O", "2i", 0.3158, 0.2694, 0.7247], ["O", "2i", 0.3752, 0.819, 0.9014], ["O", "2i", 0.3703, 0.1404, 0.2146], ["O", "2i", 0.3857, 0.4891, 0.5629], ["O", "2i", 0.4554, 0.7245, 0.4091], ["O", "2i", 0.4537, 0.0455, 0.729], ["O", "2i", 0.4688, 0.3815, 0.0863]], "relaxed_in": "r²SCAN+U (U = 2.5 eV on Fe)", "before_relaxation": {"source": "a calculated one from the Materials Project", "space_group": "P-1", "cell": {"a": 10.248, "b": 10.254, "c": 10.259, "alpha": 100.91, "beta": 113.9, "gamma": 113.77}, "sites": [["Fe", "2i", 0.0001, 0.1619, 0.1629], ["Fe", "2i", 0.0767, 0.0638, 0.6782], ["Fe", "2i", 0.0776, 0.396, 0.0116], ["Fe", "2i", 0.0791, 0.729, 0.3539], ["Fe", "2i", 0.1483, 0.3007, 0.5232], ["Fe", "2i", 0.149, 0.6255, 0.8476], ["Fe", "2i", 0.1558, 0.9594, 0.1956], ["Fe", "2i", 0.2251, 0.5286, 0.3769], ["Fe", "2i", 0.2256, 0.8496, 0.6974], ["Fe", "2i", 0.2338, 0.1955, 0.0383], ["Fe", "2i", 0.305, 0.0899, 0.5499], ["Fe", "2i", 0.308, 0.7553, 0.2176], ["Fe", "2i", 0.31, 0.4225, 0.8889], ["Fe", "2i", 0.3752, 0.6494, 0.7256], ["Fe", "2i", 0.3857, 0.3207, 0.3985], ["Fe", "2i", 0.3871, 0.9904, 0.0676], ["Fe", "2i", 0.4583, 0.213, 0.9067], ["Fe", "2i", 0.4627, 0.5529, 0.2483], ["Fe", "2i", 0.4683, 0.891, 0.5771], ["O", "1a", 0, 0, 0], ["O", "2i", 0.0048, 0.6786, 0.6856], ["O", "2i", 0.0603, 0.5522, 0.1729], ["O", "2i", 0.0695, 0.2217, 0.8415], ["O", "2i", 0.0752, 0.899, 0.517], ["O", "2i", 0.154, 0.4643, 0.7075], ["O", "2i", 0.1585, 0.785, 0.0236], ["O", "2i", 0.1589, 0.1293, 0.3642], ["O", "2i", 0.2329, 0.3687, 0.2041], ["O", "2i", 0.2372, 0.0283, 0.8712], ["O", "2i", 0.2506, 0.703, 0.547], ["O", "2i", 0.3014, 0.9162, 0.3828], ["O", "2i", 0.308, 0.5933, 0.0406], ["O", "2i", 0.3119, 0.2697, 0.7203], ["O", "2i", 0.3728, 0.8163, 0.8999], ["O", "2i", 0.3763, 0.1468, 0.2281], ["O", "2i", 0.3831, 0.4837, 0.5587], ["O", "2i", 0.4549, 0.7212, 0.4069], ["O", "2i", 0.4563, 0.0476, 0.7351], ["O", "2i", 0.4607, 0.3777, 0.083]]}}, "values": {"formation_energy_eV_per_atom": -1.436, "energy_above_hull_meV_per_atom": 26, "band_gap_eV": 1.15, "density_g_per_cm3": 5.77, "volume_Å3_per_atom": 10.27, "magnetic_order": "antiferromagnetic", "kind_of_order_is_decided_in_this_method": true, "net_moment_μB_per_formula_unit": 0.0, "dimensions_of_bonding": 3, "is_polar": false, "nearest_neighbours_Å": {"Fe–O": 2.0}, "neighbours": {"Fe1, Fe2, Fe5, Fe11, Fe12, Fe14, Fe15, Fe16 and Fe19": "6 O at 2.03 to 2.33 Å [FeO₆ octahedron, uneven bonds, angles 82 to 101°]", "Fe3, Fe7, Fe9, Fe10, Fe13, Fe17 and Fe18": "6 O at 2.06 to 2.26 Å [FeO₆ octahedron, angles 84 to 103°]", "Fe4": "6 O at 2.04 to 2.36 Å and 5 Fe at 2.89 to 3.06 Å [FeO₆ octahedron, uneven bonds, angles 85 to 98°]", "Fe6": "6 O at 2.00 to 2.16 Å [FeO₆ octahedron, angles 84 to 102°]", "Fe8": "6 O at 2.06 to 2.24 Å and 6 Fe at 2.89 to 3.04 Å [FeO₆ octahedron, angles 84 to 104°]", "O1, O3, O4, O5, O10, O12, O14, O15, O16, O17, O18, O19 and O20": "6 Fe at 2.06 to 2.36 Å", "O2, O6 and O11": "5 Fe at 2.00 to 2.24 Å", "O7, O8, O9 and O13": "6 Fe at 2.06 to 2.31 Å"}, "lowest_mixture_of_other_formulas": [{"formula": "Fe3O4", "space_group": "Imma", "share_of_atoms": 0.886, "formation_energy_eV_per_atom": -1.65, "structure_is_from": "the Materials Project"}, {"formula": "Fe", "share_of_atoms": 0.114}], "energy_above_that_mixture_meV_per_atom": 26}, "notes_on_the_results": {"notes": ["Through its 6 O, each Fe shares edges with 11 to 12 Fe, and corners with 5 to 6 Fe (Fe–O–Fe 162 to 180°).", "Started from a learned potential's guess instead, DFT ends with 8 of the 77 atoms over 0.15 Å from the places that are given, by up to 0.18 Å for O. That is 20 meV higher for all 77 atoms together.", "The lowest calculated mixture of competing phases rests on the fitted energy of Fe, with which that metal's compounds are usually off by 0.1 eV for each of its atoms, and seldom by over 0.3. Alloys and other metal-rich compounds of Fe are left out in r²SCAN+U, and one of them might lower the mixture.", "Occupations of the d shells' natural orbitals, out of 1 for each spin, with U = 2.5 eV on Fe: Fe1, majority 1.00 × 3, 0.99 × 2 and minority 0.98, 0.15, 0.08, 0.05 × 2; Fe2, majority 1.00 × 2, 0.99 × 3 and minority 0.99, 0.14, 0.08, 0.05, 0.04; Fe3, majority 1.00 × 3, 0.99 × 2 and minority 0.97, 0.15, 0.09, 0.05, 0.04; Fe4, majority 1.00 × 2, 0.99 × 3 and minority 0.97, 0.15, 0.08, 0.05 × 2. Other sites are left out.", "The electrons with a U may settle in several states, and the search for others didn't end, so a lower one may have been missed.", "Whether the band gap is direct is left open, since the calculated cell, of 154 atoms, is nearly 78 copies of a smaller one, whose bands it folds together."]}, "run_times": {"relaxation_and_ground_state": ["The learned potential PET-OMat, first guess at the structure, which DFT may not use (77 atoms): 13 s on 4 vCPUs (Intel Xeon).", "r²SCAN+U single point, 96 runs (spin-polarised): from 71 s (77 atoms, 3×3×3 k-mesh, light settings) to 29 min (154 atoms, 32 k-points) on 16 vCPUs, summing to 9.7 h.", "r²SCAN+U single point, 36 runs (spin-polarised): from 6 s (154 atoms, 4 k-points, light settings) to 30 s (77 atoms, 3×3×3 k-mesh, light settings) on one H100 GPU, summing to 7.5 min.", "r²SCAN+U single point, 3 runs (light settings): from 90 s to 4.1 min (both of those: 77 atoms, 3×3×3 k-mesh) on 4 vCPUs (Intel Xeon), summing to 8.0 min.", "r²SCAN+U single point (154 atoms, 12 k-points, spin-polarised, light settings): 5.4 min on 32 vCPUs (Intel Xeon).", "r²SCAN+U search for the lowest filling of the orbitals, with its SCF unconverged, 2 runs (spin-polarised, light settings): 15 min (77 atoms, 8 k-points) and 17 min (154 atoms, 4 k-points) on 16 vCPUs (AMD EPYC).", "r²SCAN+U relaxation, 4 runs (77 atoms, spin-polarised): from 6.5 min (18 k-points, 10 steps) to 99 min (4×4×4 k-mesh, 18 steps) on 16 vCPUs, summing to 2.2 h.", "r²SCAN+U relaxation, 4 runs (spin-polarised): from 15 s (154 atoms, 8 k-points, 7 steps) to 60 s (77 atoms, 3×3×3 k-mesh, 10 steps) on one H100 GPU, summing to 2.5 min.", "r²SCAN+U relaxation, 2 runs (154 atoms, spin-polarised): 24 min (32 k-points, 11 steps) and 1.7 h (18 k-points, 27 steps) on 32 vCPUs (AMD EPYC).", "r²SCAN+U search for the lowest filling of the orbitals, 2 runs (spin-polarised, light settings): 37 s (154 atoms, 4 k-points) and 8.0 min (77 atoms, 8 k-points) on one H100 GPU.", "r²SCAN+U single point, with its SCF unconverged, 4 runs (77 atoms, 3×3×3 k-mesh, spin-polarised, light settings): 26 to 42 min each on 16 vCPUs, summing to 2.1 h.", "r²SCAN+U single point, with its SCF unconverged, 8 runs (154 atoms, 12 k-points, spin-polarised, light settings): 14 to 29 min each on 32 vCPUs, summing to 2.9 h.", "r²SCAN+U single point, 9 runs (spin-polarised, light settings): from 2.6 min (77 atoms, 24 k-points) to 32 min (154 atoms, 12 k-points) on one H100 GPU, summing to 2.0 h.", "r²SCAN+U single point, 14 runs (spin-polarised, light settings): from 12 min (77 atoms, 3×3×3 k-mesh) to 6.9 h (154 atoms, 12 k-points) on 32 vCPUs, summing to 16 h.", "r²SCAN+U single point, 2 runs (77 atoms, 3×3×3 k-mesh, spin-polarised, light settings): 19 to 35 min each on 16 vCPUs.", "r²SCAN+U relaxation, 2 runs (154 atoms, spin-polarised): 11 min (32 k-points, 2 steps) and 83 min (18 k-points, 10 steps) on 16 vCPUs.", "r²SCAN+U single point with band energies (154 atoms, 32 k-points, bands at 20 k-points, spin-polarised): 17 s on one H100 GPU.", "r²SCAN+U single point with band energies (154 atoms, 32 k-points, bands at 14 k-points, spin-polarised): 8.9 min on 16 vCPUs (AMD EPYC).", "Together these used 945 vCPU-hours and 2.3 h of an H100."]}}